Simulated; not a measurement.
{"formula": "BaMn2F6", "space_group": "P-31m", "property": "Bader charges", "method": {"name": "r²SCAN+U (U = 1.7 eV on Mn), with Bader's analysis of the density", "program": "our DFT code", "known_error": "In our tests on over 100 crystals, our DFT code's and VASP's mean charges of an element differed by 0.01 e in the median, and by about 0.3 e at most, in perchlorates, where our DFT code's match a calculation with all the electrons."}, "notes": ["A Bader charge is not an oxidation state: in a salt it's usually smaller, and in an alloy it also counts how the atoms share the space.", "Our own script averages the atoms' charges, and gives any maximum of the density on a bond between two like atoms of a non-metal or metalloid to those atoms.", "The remaining notes are on the crystal's structure and ground state.", "In our tests on five chlorides and bromides, the gap in r²SCAN with a U was up to 1.5 eV too narrow. We have tested no fluoride, whose gap may be several eV too narrow.", "r²SCAN+U can choose the wrong magnetic order, or give one to a crystal that really has none."], "caution": "The crystal's structure or ground state is in some doubt; see the notes after the results.", "values": {"mean_charges_e": {"Ba": 1.76, "Mn": 1.64, "F": -0.84}, "mean_basin_volumes_Å3": {"Ba": 26.5, "Mn": 10.0, "F": 16.9}}, "structure": {"cell": {"a": 5.602, "c": 5.535}, "sites": [["Ba", "1a", 0, 0, 0], ["Mn", "2d", "1/3", "2/3", 0.5], ["F", "6k", 0.3701, 0, 0.2901]], "relaxed_in": "r²SCAN+U (U = 1.7 eV on Mn)", "starting_structure": "a calculated one from the Alexandria database"}, "ground_state": {"method": "r²SCAN+U", "program": "our DFT code", "energy_above_hull_meV_per_atom": 26, "magnetic_order": "ferromagnetic", "kind_of_order_is_decided_in_this_method": false}, "notes_on_the_results": {"notes": ["The remaining notes are on the crystal's structure and ground state.", "The magnetic order is undecided, since the lowest states are too close to rank with confidence.", "The gap depends on the order: in r²SCAN+U and on the same k-points, another state, with opposed spins and no net moment, has a gap that is 0.25 eV wider."]}, "run_times": {"this_property": ["Our DFT code, r²SCAN+U single point with Bader charges (9 atoms, 384 k-points, spin-polarised): 41 s on 4 vCPUs (AMD EPYC)."]}}